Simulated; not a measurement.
{"formula": "Zr6CrAl2", "space_group": "P-62m", "property": "plasma frequency and Fermi velocity", "method": {"name": "r²SCAN", "program": "The DFT code and BoltzTraP2 26.3.1", "known_error": "In our tests on 28 metals, its plasma frequencies missed the measured ones by 13% in the median and were mostly too high, most of all in the magnets Fe and FeSn, at 1.7 and 2.6 times the measured."}, "notes": ["BoltzTraP2 interpolated the bands from 258 irreducible k-points. The sums over the Fermi surface are at 300 K, without spin–orbit coupling, averaged over magnetic domains. The plasma frequency is Drude's, unscreened. All electrons are taken to have one mean free path λ, which isn't calculated. Correlations that make electrons heavier are left out.", "These are the figures of the magnetic order that is given, and can change much with that order.", "The remaining notes are on the crystal's structure and ground state.", "r²SCAN puts the magnetic metals Cr, Fe and Co too low in energy beside many of their compounds, so one that has been made can seem unstable, most of all where that element is among its competing phases.", "r²SCAN can give a metal moments that are too large, or that the real one lacks, and can choose the wrong order."], "values": {"plasma_frequency_eV": 2.08, "rms_fermi_velocity_1e5_m_per_s": 2.01, "resistivity_times_mean_free_path_1e-16_ohm_m2": 25.4, "lowest_plasma_frequency_eV": 1.39, "highest_plasma_frequency_eV": 3.02, "resistivity_times_mean_free_path_along_best_axis_1e-16_ohm_m2": 13.5, "resistivity_times_mean_free_path_along_worst_axis_1e-16_ohm_m2": 45.4}, "structure": {"cell": {"a": 7.978, "c": 3.423}, "sites": [["Zr", "3f", 0.3921, 0, 0], ["Zr", "3g", 0.7374, 0, 0.5], ["Cr", "1a", 0, 0, 0], ["Al", "2d", "1/3", "2/3", 0.5]], "relaxed_in": "r²SCAN", "starting_structure": "a calculated one from the Alexandria database"}, "ground_state": {"method": "r²SCAN", "program": "dft", "energy_above_hull_meV_per_atom": 80, "magnetic_order": "antiferromagnetic"}, "notes_on_the_results": {"notes": ["The plasma frequency is 1.39 eV in the ab plane and 3.02 along c, with a root mean square of 2.08. On their own k-mesh, these sums have 0.86 states per eV and atom at the Fermi level.", "The resistivity times λ is 45.4 × 10⁻¹⁶ Ω m² in the ab plane and 13.5 along c, with a harmonic mean of 25.4."]}, "run_times": {"this_property": ["r²SCAN single point with band energies, 5 runs (18 atoms, 240 k-points, spin-polarised): from 49 s (bands at 110 k-points) to 3.2 min (bands at 320 k-points) on 16 vCPUs, summing to 9.6 min.", "BoltzTraP2, band interpolation and Boltzmann transport, 3 runs (18 atoms, 22 bands): from 5 s (48 irreducible k-points) to 6 s (258 irreducible k-points) on 4 vCPUs (AMD EPYC), summing to 16 s.", "Together these used 2.6 vCPU-hours."]}}